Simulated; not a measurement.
{"subject": "A step of wet etching: the Sc–O bond of ScCl₂(H₂O)–OSc(OH)₂(H₂O), attacked in water by F⁻, with 3 further water molecules", "context": "The cluster is a free molecule that stands for one site of Sc₂O₃, with no lattice to hold it. A metal starts with at most four neighbours here, fewer than it has in many solids, and so may react far more easily than its film. Its levels include its uptake of water, which is taken to be fast, so they aren't like for like with a nonmetal's. It can take up only the case's own few waters, which it shares with any second metal, so it may still have too few. The etchant is met in ammonium fluoride and buffered HF. Clusters and etchants are crossed systematically, so this needn't be a workable etch, and one step's rate isn't a film's etch rate.", "cluster_smiles": "[OH][Sc]([OH])(<-[OH2])[O:2][Sc:1](<-[OH2])([Cl])[Cl]", "etchant_smiles": "[F-:3]", "numbered_atoms": "1 is the centre, 2 leaves it, and 3 or an atom like it attacks. Protons on N, O, S and halogens are free to move, so the names are of the starting forms.", "total_charge": -1, "method": {"search": "A learned potential (OrbMol-v2), with a correction for the solvent that we fitted to DFT, searched at random for the complexes, intermediates and saddles, with protons passing directly or by way of the other molecules. It kept only paths on which the named etchant breaks the named bond, though a water may bind the centre too, and which leave the cluster's other bonds whole. So an attack by another of the molecules, on another bond or on a capping group may be faster. It also left out structures with a further bridge to a metal, which can be much lower. Most of that search ran on a quicker network that we taught to copy the potential, which then refined the lowest. A second search tried more of the waters on each metal, and other ways of sharing them and their protons, at the minima and saddles of the likelier paths, and a third did so again at those that then seemed to decide the barrier. DFT converged those that seemed clearly lower, and ωB97M-V chose among them. B3LYP-D4 binds each of a metal's ligands about 10 kJ/mol more weakly than ωB97M-V. That, and its liking for H₃O⁺, were then allowed for in choosing those forms, the paths and the side wells. All structures are closed shells, so no path by way of radicals, or of the solid's own electrons and holes, was searched.", "structures_and_vibrations": "B3LYP-D4 in PySCF, in a C-PCM continuum of water with SMD's radii (but at least 2 Å for metals), then converged the lowest candidates, followed each saddle downhill to both its ends by relaxations in short steps, and gave the vibrations, by differences of its forces. Its basis is def2-SVP on H to F, and def2-TZVP on heavier atoms without the main groups' f functions, with diffuse functions on N, chalcogens and halogens. Every structure, vibration and energy here is from DFT or beyond. ", "energies": "Final energies are single points by PySCF, in the def2-TZVPD basis with density fitting, in SMD's continuum of water at 25 °C, with SMD18's radii for Br and I and at least 2 Å for each metal. Elements past Kr have def2's scalar-relativistic core potentials, and there is no other relativity, no spin–orbit coupling and no counterpoise correction. The second continuum is C-PCM, with 1.2 times the van der Waals radii (1.32 Å for H, and at least 2.4 Å for metals) and no surface tensions. The values in a vacuum are on the same structures. There most ions with two or more negative charges don't bind their last electrons, which only the basis holds in. CCSD(T) is a composite estimate of its basis limit in a vacuum, with ωB97M-V's solvation energy added: Hartree–Fock in quadruple zeta, MP2's correlation extrapolated from triple and quadruple zeta (both by PySCF), and Psi4's DLPNO-CCSD(T) less its local MP2 in triple zeta, with its normal cut-offs, but for a tight one on pairs and looser ones on triples. The bases are jun-cc-pV(n+d)Z for H, B to F and Al to Cl, cc-pwCVnZ for the d block, and aug-cc-pwCVnZ less its highest diffuse shell for the heavier p block, with core potentials from Cu on. The d block's outer cores and the heavier p block's d shells are correlated, and other cores are frozen. On 14 small reactions of ours, the local approximation was 0.014 eV (0.6% of their mean size) from canonical CCSD(T) on average, and at most 0.04 eV (3%), and bound every complex a little too weakly.", "charges_and_bond_orders": "Charges, Wiberg's bond orders (both in intrinsic atomic orbitals) and frontier levels are ωB97M-V's in SMD. Atoms are numbered by their lines in that point's own structure, and angles are in degrees.", "free_energies": "A free energy adds to each method's energy the zero-point and thermal terms of a rigid rotor and harmonic oscillator, with Grimme's free-rotor entropy for soft modes, at 1 mol/L. Each state is the lowest arrangement that was found for it, with no symmetry number or entropy of conformers, so values are for one bond. Changes of conformer and of hydrogen bonds, the moves of protons away from an intermediate's centre or within the reactants' and products' complexes, and a metal's uptake of water are all taken to be fast.", "barriers_and_rates": "The barrier is the largest rise in free energy along the path, from the separate reactants, their complex, or any intermediate that is reached before that rise's top. B3LYP-D4, with estimated thermal terms, judges which minima off the path are so reached. But where such a minimum seemed deep enough to raise the barrier, and its way in lay within about 30 kJ/mol of that top, ωB97M-V at 25 °C settles it for all methods. Every method's barrier is along the path that is lowest by ωB97M-V, which needn't be its own lowest. Rates are Eyring's, with no tunnelling or recrossing. The continuum is that of pure water at 25 °C at every temperature, which is a rough stand-in for a hot or concentrated bath, and its own entropy is counted in the energy. Bringing molecules together costs a gas's entropy here, so a barrier from the separate reactants probably grows too fast with temperature, by roughly 15 kJ/mol in 100 K, and these rates give no reliable activation energy."}, "known_errors": "These calculations missed their check against measurements, in every method. On 31 measured rates of molecules in water, ωB97M-V's barriers are 13 kJ/mol (17%) off on average, which is over a hundredfold in rate. It orders 49 of 53 clearly different pairs of molecules' rates rightly, but its differences are about as far off as the measured ones are large. Against 19 etch rates of Si, Ge and their compounds, each taken as one site's barrier, it's 27 kJ/mol (30%) off, and orders only 16 of 21 clear pairs rightly, so it doesn't predict selectivities. Its 22 activation energies are 30 kJ/mol (51%) too low on average. No molecule tested an oxidation, fluoride's attack on Si, or any bond of Si or Ge but Si–O, and nothing tested HfO₂, ZrO₂, a low-k film or any III–V compound but AlN. For metals, ωB97M-V's barriers are 15 kJ/mol (29%) too low on average for eight exchanges on dissolved Al and Ga. Against nine etch rates of metals' oxides they are 44 (54%) too low, and order only 8 of 14 clear pairs rightly. In our own tests, three new searches in place of the one, with an earlier and less thorough way of following them up, moved 102 barriers by 4 kJ/mol (6%) on average, 13 of them by over 10, and by at most 26. Converging and vibrating the structures again in a triple-zeta basis on every atom moved 21 smaller cases' barriers by 1.2 kJ/mol (1.4%) on average, and by at most 4. The forces leave out the grid's response. Adding it, on a finer grid, moved 34 structures' free energies by 0.3 kJ/mol on average (0.4% of a typical barrier), and by at most 3.", "separate_reactants": {"about": "The zero of every level is the cluster alone at 1 mol/L, and the etchant together with its waters at 1 mol/L, each in the continuum. The cluster's form has OH(Sc) and OH(Sc)(Sc) in place of the named form's O(Sc)(Sc) and OH₂(Sc), since none was found that is clearly lower by ωB97M-V. Its metal has taken up no more water there, so the other levels include any that it then binds.", "cluster": {"centre": "Sc6", "centre's_charge": 1.25, "centre's_neighbours": [{"atoms": "Sc6–O5", "group": "OH(Sc), which leaves", "length_ang": 2.02, "bond_order": 0.55, "charge": -0.83, "hydrogen_bonds_accepted": 0}, {"atoms": "Sc6–O7", "group": "OH", "length_ang": 1.941, "bond_order": 0.75, "charge": -0.84, "hydrogen_bonds_accepted": 1, "angle_from_the_leaving_atom": 102}, {"atoms": "Sc6–Cl8", "group": "Cl", "length_ang": 2.382, "bond_order": 0.82, "charge": -0.51, "hydrogen_bonds_accepted": 0, "angle_from_the_leaving_atom": 112}, {"atoms": "Sc6–Cl9", "group": "Cl", "length_ang": 2.386, "bond_order": 0.81, "charge": -0.51, "hydrogen_bonds_accepted": 0, "angle_from_the_leaving_atom": 110}], "highest_filled_eV": -10.514, "lowest_empty_eV": 0.409}, "etchant_with_its_waters": {"molecules": "F⁻ + 3 H₂O", "highest_filled_eV": -11.043, "imaginary_modes_counted_as_real_per_cm": ["44i"]}}, "mechanism": "binding first: the metal takes a new group, beside its waters or in place of one, and the bond breaks afterwards", "lowest_path_found": [{"point": "the reactants' complex", "molecules": "Sc₂H₁₂O₈Cl₂ + F⁻", "free_energy_at_25_C_kJ_per_mol": {"ωB97M-V": -87.5, "PBE0-D3(BJ)": -68.4, "r²SCAN-D4": -86.7, "LC-ωPBE-D3(BJ)": -74.7, "ωB97M-V in C-PCM": -137.3}, "energy_without_thermal_terms_by_ωB97M-V_kJ_per_mol": -186.0, "centre": "Sc6", "centre's_charge": 1.15, "centre's_neighbours": [{"atoms": "Sc6–O5", "group": "OH(Sc), which leaves", "length_ang": 2.116, "bond_order": 0.43, "charge": -0.84, "hydrogen_bonds_accepted": 0}, {"atoms": "Sc6–O7", "group": "OH", "length_ang": 2.007, "bond_order": 0.65, "charge": -0.86, "hydrogen_bonds_accepted": 1, "angle_from_the_leaving_atom": 90}, {"atoms": "Sc6–Cl8", "group": "Cl", "length_ang": 2.487, "bond_order": 0.68, "charge": -0.58, "hydrogen_bonds_accepted": 0, "angle_from_the_leaving_atom": 91}, {"atoms": "Sc6–Cl9", "group": "Cl", "length_ang": 2.498, "bond_order": 0.66, "charge": -0.59, "hydrogen_bonds_accepted": 0, "angle_from_the_leaving_atom": 170}, {"atoms": "Sc6–O12", "group": "OH₂", "length_ang": 2.257, "bond_order": 0.29, "charge": -0.76, "hydrogen_bonds_accepted": 0, "angle_from_the_leaving_atom": 85}, {"atoms": "Sc6–O13", "group": "OH₂", "length_ang": 2.257, "bond_order": 0.29, "charge": -0.75, "hydrogen_bonds_accepted": 0, "angle_from_the_leaving_atom": 83}]}, {"point": "saddle 1", "what": "Between the two ends of its descents, Sc6–F10 forms.", "unstable_mode_per_cm": "106i", "that_mode_mostly_changes": ["Sc6–F10"], "free_energy_at_25_C_kJ_per_mol": {"ωB97M-V": -53.1, "PBE0-D3(BJ)": -27.7, "r²SCAN-D4": -51.7, "LC-ωPBE-D3(BJ)": -36.3, "ωB97M-V in C-PCM": -96.9}, "energy_without_thermal_terms_by_ωB97M-V_kJ_per_mol": -158.2, "centre": "Sc6", "centre's_charge": 1.16, "centre's_neighbours": [{"atoms": "Sc6–O5", "group": "OH(Sc), which leaves", "length_ang": 2.045, "bond_order": 0.53, "charge": -0.84, "hydrogen_bonds_accepted": 0}, {"atoms": "Sc6–O7", "group": "OH₂", "length_ang": 2.249, "bond_order": 0.29, "charge": -0.74, "hydrogen_bonds_accepted": 0, "angle_from_the_leaving_atom": 85}, {"atoms": "Sc6–Cl8", "group": "Cl", "length_ang": 2.479, "bond_order": 0.67, "charge": -0.58, "hydrogen_bonds_accepted": 0, "angle_from_the_leaving_atom": 158}, {"atoms": "Sc6–Cl9", "group": "Cl", "length_ang": 2.409, "bond_order": 0.8, "charge": -0.52, "hydrogen_bonds_accepted": 0, "angle_from_the_leaving_atom": 101}, {"atoms": "Sc6–F10", "group": "F", "length_ang": 2.816, "bond_order": 0.1, "charge": -0.68, "hydrogen_bonds_accepted": 3, "angle_from_the_leaving_atom": 74}, {"atoms": "Sc6–O13", "group": "OH", "length_ang": 2.018, "bond_order": 0.62, "charge": -0.86, "hydrogen_bonds_accepted": 2, "angle_from_the_leaving_atom": 87}]}, {"point": "intermediate 1", "what": "an intermediate with the bond whole, and a new group other than water on the metal", "molecules": "Sc₂H₁₂O₈Cl₂F⁻", "free_energy_at_25_C_kJ_per_mol": {"ωB97M-V": -125.2, "PBE0-D3(BJ)": -94.9, "r²SCAN-D4": -117.3, "LC-ωPBE-D3(BJ)": -108.8, "ωB97M-V in C-PCM": -179.8}, "energy_without_thermal_terms_by_ωB97M-V_kJ_per_mol": -209.5, "centre": "Sc6", "centre's_charge": 1.18, "centre's_neighbours": [{"atoms": "Sc6–O5", "group": "OH(Sc), which leaves", "length_ang": 2.078, "bond_order": 0.48, "charge": -0.85, "hydrogen_bonds_accepted": 0}, {"atoms": "Sc6–O7", "group": "OH₂", "length_ang": 2.214, "bond_order": 0.32, "charge": -0.75, "hydrogen_bonds_accepted": 0, "angle_from_the_leaving_atom": 84}, {"atoms": "Sc6–Cl8", "group": "Cl", "length_ang": 2.529, "bond_order": 0.61, "charge": -0.62, "hydrogen_bonds_accepted": 0, "angle_from_the_leaving_atom": 164}, {"atoms": "Sc6–Cl9", "group": "Cl", "length_ang": 2.501, "bond_order": 0.65, "charge": -0.6, "hydrogen_bonds_accepted": 0, "angle_from_the_leaving_atom": 93}, {"atoms": "Sc6–F10", "group": "F", "length_ang": 1.942, "bond_order": 0.63, "charge": -0.63, "hydrogen_bonds_accepted": 0, "angle_from_the_leaving_atom": 96}, {"atoms": "Sc6–O13", "group": "OH₂", "length_ang": 2.227, "bond_order": 0.3, "charge": -0.76, "hydrogen_bonds_accepted": 0, "angle_from_the_leaving_atom": 84}]}, {"point": "saddle 2", "what": "Between the two ends of its descents, Sc6–O5 breaks and H25 moves from O13 to O5.", "unstable_mode_per_cm": "750i", "that_mode_mostly_changes": ["O13–H25", "O5–H25"], "free_energy_at_25_C_kJ_per_mol": {"ωB97M-V": -74.1, "PBE0-D3(BJ)": -51.1, "r²SCAN-D4": -75.9, "LC-ωPBE-D3(BJ)": -60.3, "ωB97M-V in C-PCM": -121.2}, "energy_without_thermal_terms_by_ωB97M-V_kJ_per_mol": -151.2, "centre": "Sc6", "centre's_charge": 1.18, "centre's_neighbours": [{"atoms": "Sc6–O5", "group": "OH₂(Sc), which leaves", "length_ang": 2.49, "bond_order": 0.16, "charge": -0.77, "hydrogen_bonds_accepted": 0}, {"atoms": "Sc6–O7", "group": "OH", "length_ang": 2.027, "bond_order": 0.59, "charge": -0.89, "hydrogen_bonds_accepted": 1, "angle_from_the_leaving_atom": 88}, {"atoms": "Sc6–Cl8", "group": "Cl", "length_ang": 2.526, "bond_order": 0.59, "charge": -0.63, "hydrogen_bonds_accepted": 0, "angle_from_the_leaving_atom": 82}, {"atoms": "Sc6–Cl9", "group": "Cl", "length_ang": 2.44, "bond_order": 0.76, "charge": -0.54, "hydrogen_bonds_accepted": 0, "angle_from_the_leaving_atom": 166}, {"atoms": "Sc6–F10", "group": "F", "length_ang": 1.99, "bond_order": 0.51, "charge": -0.6, "hydrogen_bonds_accepted": 1, "angle_from_the_leaving_atom": 86}, {"atoms": "Sc6–O13", "group": "OH", "length_ang": 2.162, "bond_order": 0.39, "charge": -0.89, "hydrogen_bonds_accepted": 1, "angle_from_the_leaving_atom": 61}], "other_changing_bonds": [{"atoms": "O5–H25", "length_ang": 1.149, "bond_order": 0.47}, {"atoms": "O13–H25", "length_ang": 1.287, "bond_order": 0.35}]}, {"point": "the products' complex", "molecules": "ScH₆O₃Cl₂F + ScH₆O₅⁻", "free_energy_at_25_C_kJ_per_mol": {"ωB97M-V": -92.8, "PBE0-D3(BJ)": -73.6, "r²SCAN-D4": -92.9, "LC-ωPBE-D3(BJ)": -80.8, "ωB97M-V in C-PCM": -148.7}, "energy_without_thermal_terms_by_ωB97M-V_kJ_per_mol": -173.7, "centre": "Sc6", "centre's_charge": 1.18, "centre's_neighbours": [{"atoms": "Sc6–O5", "group": "OH(Sc), which leaves", "length_ang": 4.215, "bond_order": 0, "charge": -0.9, "hydrogen_bonds_accepted": 1}, {"atoms": "Sc6–O7", "group": "OH₂", "length_ang": 2.168, "bond_order": 0.36, "charge": -0.74, "hydrogen_bonds_accepted": 0}, {"atoms": "Sc6–Cl8", "group": "Cl", "length_ang": 2.491, "bond_order": 0.66, "charge": -0.59, "hydrogen_bonds_accepted": 0}, {"atoms": "Sc6–Cl9", "group": "Cl", "length_ang": 2.494, "bond_order": 0.66, "charge": -0.59, "hydrogen_bonds_accepted": 0}, {"atoms": "Sc6–F10", "group": "F", "length_ang": 1.933, "bond_order": 0.64, "charge": -0.62, "hydrogen_bonds_accepted": 0}, {"atoms": "Sc6–O12", "group": "OH₂", "length_ang": 2.189, "bond_order": 0.34, "charge": -0.75, "hydrogen_bonds_accepted": 0}, {"atoms": "Sc6–O13", "group": "OH₂", "length_ang": 2.173, "bond_order": 0.35, "charge": -0.74, "hydrogen_bonds_accepted": 0}]}], "barrier": {"at_25_C_kJ_per_mol": {"ωB97M-V": 51.1, "PBE0-D3(BJ)": 43.8, "r²SCAN-D4": 41.4, "LC-ωPBE-D3(BJ)": 48.5, "ωB97M-V in C-PCM": 58.6}, "range_over_the_methods_kJ_per_mol": 17.2, "that_range_as_percent_of_ωB97M-V's_barrier": 34, "by_ωB97M-V_it_runs": "from intermediate 1 to saddle 2", "its_parts_by_ωB97M-V_kJ_per_mol": {"energy_in_a_vacuum": 3.1, "the_continuum": 55.2, "zero_point_energy": -8.3, "thermal_enthalpy": -2.4, "minus_T_times_entropy": 3.5}, "the_same_rise_by_the_structures'_B3LYP-D4_kJ_per_mol": 50.7}, "rates": [{"celsius": 25, "barrier_by_ωB97M-V_kJ_per_mol": 51.1, "log10_of_the_rate_per_second_with_1_mol_per_L_of_etchant": {"ωB97M-V": 3.8, "PBE0-D3(BJ)": 5.1, "r²SCAN-D4": 5.5, "LC-ωPBE-D3(BJ)": 4.3, "ωB97M-V in C-PCM": 2.5}}, {"celsius": 80, "barrier_by_ωB97M-V_kJ_per_mol": 52.0, "log10_of_the_rate_per_second_with_1_mol_per_L_of_etchant": {"ωB97M-V": 5.2, "PBE0-D3(BJ)": 6.3, "r²SCAN-D4": 6.6, "LC-ωPBE-D3(BJ)": 5.6, "ωB97M-V in C-PCM": 4.1}}], "another_path": {"mechanism": "binding first: the metal takes a new group, beside its waters or in place of one, and the bond breaks afterwards", "points": ["the reactants' complex", "saddle 1", "intermediate 1", {"point": "saddle 3", "what": "Between the two ends of its descents, H19 moves from O12 to O5 and H22 moves from O4 to O12.", "unstable_mode_per_cm": "1108i", "that_mode_mostly_changes": ["O5–H19", "O12–H19", "O4–H22", "O12–H22"], "free_energy_at_25_C_kJ_per_mol": {"ωB97M-V": -63.7, "PBE0-D3(BJ)": -54.4, "r²SCAN-D4": -77.4, "LC-ωPBE-D3(BJ)": -57.7, "ωB97M-V in C-PCM": -115.5}, "energy_without_thermal_terms_by_ωB97M-V_kJ_per_mol": -140.9, "centre": "Sc6", "centre's_charge": 1.19, "centre's_neighbours": [{"atoms": "Sc6–O5", "group": "OH(Sc), which leaves", "length_ang": 2.219, "bond_order": 0.3, "charge": -0.79, "hydrogen_bonds_accepted": 1}, {"atoms": "Sc6–O7", "group": "OH₂", "length_ang": 2.183, "bond_order": 0.34, "charge": -0.75, "hydrogen_bonds_accepted": 0, "angle_from_the_leaving_atom": 85}, {"atoms": "Sc6–Cl8", "group": "Cl", "length_ang": 2.493, "bond_order": 0.66, "charge": -0.59, "hydrogen_bonds_accepted": 0, "angle_from_the_leaving_atom": 85}, {"atoms": "Sc6–Cl9", "group": "Cl", "length_ang": 2.479, "bond_order": 0.68, "charge": -0.58, "hydrogen_bonds_accepted": 0, "angle_from_the_leaving_atom": 92}, {"atoms": "Sc6–F10", "group": "F", "length_ang": 1.93, "bond_order": 0.66, "charge": -0.61, "hydrogen_bonds_accepted": 0, "angle_from_the_leaving_atom": 171}, {"atoms": "Sc6–O13", "group": "OH₂", "length_ang": 2.191, "bond_order": 0.33, "charge": -0.74, "hydrogen_bonds_accepted": 0, "angle_from_the_leaving_atom": 83}], "other_changing_bonds": [{"atoms": "O4–H22", "length_ang": 1.301, "bond_order": 0.34}, {"atoms": "O5–H19", "length_ang": 1.241, "bond_order": 0.38}, {"atoms": "O12–H19", "length_ang": 1.19, "bond_order": 0.45}, {"atoms": "O12–H22", "length_ang": 1.137, "bond_order": 0.49}]}, {"point": "intermediate 2", "what": "an intermediate with the bond whole, and a new group other than water on the metal", "molecules": "Sc₂H₁₂O₈Cl₂F⁻", "free_energy_at_25_C_kJ_per_mol": {"ωB97M-V": -84.9, "PBE0-D3(BJ)": -58.7, "r²SCAN-D4": -79.5, "LC-ωPBE-D3(BJ)": -69.6, "ωB97M-V in C-PCM": -130.1}, "energy_without_thermal_terms_by_ωB97M-V_kJ_per_mol": -167.4, "centre": "Sc6", "centre's_charge": 1.19, "centre's_neighbours": [{"atoms": "Sc6–O5", "group": "OH₂(Sc), which leaves", "length_ang": 2.393, "bond_order": 0.18, "charge": -0.68, "hydrogen_bonds_accepted": 0}, {"atoms": "Sc6–O7", "group": "OH₂", "length_ang": 2.188, "bond_order": 0.34, "charge": -0.76, "hydrogen_bonds_accepted": 0, "angle_from_the_leaving_atom": 83}, {"atoms": "Sc6–Cl8", "group": "Cl", "length_ang": 2.496, "bond_order": 0.65, "charge": -0.6, "hydrogen_bonds_accepted": 0, "angle_from_the_leaving_atom": 84}, {"atoms": "Sc6–Cl9", "group": "Cl", "length_ang": 2.565, "bond_order": 0.55, "charge": -0.63, "hydrogen_bonds_accepted": 0, "angle_from_the_leaving_atom": 79}, {"atoms": "Sc6–F10", "group": "F", "length_ang": 1.922, "bond_order": 0.68, "charge": -0.6, "hydrogen_bonds_accepted": 0, "angle_from_the_leaving_atom": 174}, {"atoms": "Sc6–O13", "group": "OH", "length_ang": 2.026, "bond_order": 0.58, "charge": -0.88, "hydrogen_bonds_accepted": 1, "angle_from_the_leaving_atom": 85}], "imaginary_modes_counted_as_real_per_cm": ["24i"]}, {"point": "saddle 4", "what": "Between the two ends of its descents, Sc6–O5 breaks.", "unstable_mode_per_cm": "52i", "that_mode_mostly_changes": ["O5–Sc6"], "free_energy_at_25_C_kJ_per_mol": {"ωB97M-V": -69.0, "PBE0-D3(BJ)": -46.7, "r²SCAN-D4": -66.7, "LC-ωPBE-D3(BJ)": -55.9, "ωB97M-V in C-PCM": -114.8}, "energy_without_thermal_terms_by_ωB97M-V_kJ_per_mol": -152.6, "centre": "Sc6", "centre's_charge": 1.22, "centre's_neighbours": [{"atoms": "Sc6–O5", "group": "OH₂(Sc), which leaves", "length_ang": 3.167, "bond_order": 0.05, "charge": -0.7, "hydrogen_bonds_accepted": 0}, {"atoms": "Sc6–O7", "group": "OH₂", "length_ang": 2.18, "bond_order": 0.34, "charge": -0.76, "hydrogen_bonds_accepted": 0, "angle_from_the_leaving_atom": 82}, {"atoms": "Sc6–Cl8", "group": "Cl", "length_ang": 2.519, "bond_order": 0.58, "charge": -0.58, "hydrogen_bonds_accepted": 1, "angle_from_the_leaving_atom": 65}, {"atoms": "Sc6–Cl9", "group": "Cl", "length_ang": 2.479, "bond_order": 0.68, "charge": -0.59, "hydrogen_bonds_accepted": 0, "angle_from_the_leaving_atom": 87}, {"atoms": "Sc6–F10", "group": "F", "length_ang": 1.907, "bond_order": 0.69, "charge": -0.6, "hydrogen_bonds_accepted": 0, "angle_from_the_leaving_atom": 172}, {"atoms": "Sc6–O13", "group": "OH", "length_ang": 2.006, "bond_order": 0.61, "charge": -0.89, "hydrogen_bonds_accepted": 1, "angle_from_the_leaving_atom": 76}]}, "the products' complex"], "barrier_at_25_C_kJ_per_mol": {"ωB97M-V": 61.5, "PBE0-D3(BJ)": 48.3, "r²SCAN-D4": 50.7, "LC-ωPBE-D3(BJ)": 52.9, "ωB97M-V in C-PCM": 65.0}}, "net_reaction": {"about": "That bond's reaction with the neutral reagent, between separate molecules in the continuum with no explicit water, each at 1 mol/L but for water, which is pure. The form of [OH][Sc]([OH])(<-[OH2])[O][Sc](<-[OH2])([Cl])[Cl] that is used has OH(Sc) and OH(Sc)(Sc) in place of the named form's O(Sc)(Sc) and OH₂(Sc), since none was found that is clearly lower by ωB97M-V. Against eight measured equilibria, ωB97M-V's net reactions are 28 kJ/mol (109%) too favourable for the four in which HF replaces a borate's OH, and 6 (47%) off on average for the rest. Against the NBS tables (Wagman et al., J. Phys. Chem. Ref. Data 11, Suppl. 2, 1982), ωB97M-V in SMD hydrates a lone HF 14 kJ/mol (43%) too weakly, and a water 4 kJ/mol (16%) too strongly, which by itself makes the side with HF too high.", "smiles": "F + [OH][Sc]([OH])(<-[OH2])[O][Sc](<-[OH2])([Cl])[Cl] >> [OH2]->[Sc]([F])([Cl])[Cl] + [OH][Sc]([OH])([OH])<-[OH2]", "free_energy_at_25_C_kJ_per_mol": {"ωB97M-V": -19.4, "PBE0-D3(BJ)": -13.2, "r²SCAN-D4": -19.2, "LC-ωPBE-D3(BJ)": -18.1, "CCSD(T)": -15.2, "ωB97M-V in C-PCM": -9.8}, "energy_without_thermal_terms_by_ωB97M-V_kJ_per_mol": -0.3}, "starts_in_the_search": 11056, "doubts": ["Some of these results are doubtful; see the notes after them."], "series": ["MCl₂(H₂O)–OM(OH)₂(H₂O), in which what changes is the element M", "ScCl₂(H₂O)–OSc(OH)₂(H₂O) with each etchant"], "structures_ang": {"the separate cluster": ["O -2.314 0.552 -1.562", "Sc -1.443 -0.101 0.030", "O -0.440 1.505 1.011", "O -2.602 -1.043 1.239", "O 0.221 -1.228 -0.477", "Sc 2.144 -0.609 -0.476", "O 2.006 1.182 0.260", "Cl 3.075 -0.591 -2.668", "Cl 3.469 -2.011 0.927", "H -3.258 0.602 -1.764", "H 0.554 1.505 0.791", "H 0.056 -2.152 -0.730", "H -3.563 -1.149 1.247", "H -0.527 1.613 1.972", "H 2.623 1.925 0.199"], "the reactants' complex": ["O -1.345 1.830 0.683", "Sc -1.719 0.272 -0.511", "O -3.445 -0.065 -1.353", "O -0.882 1.505 -2.140", "O -0.068 -0.935 -0.825", "Sc 1.914 -0.317 -0.420", "O 1.607 1.337 -1.515", "Cl 2.785 -1.816 -2.203", "Cl 4.179 0.282 0.447", "F 0.008 -1.310 2.643", "O -2.057 -1.019 1.227", "O 1.024 0.755 1.356", "O 1.849 -2.032 1.045", "H -1.312 2.725 0.317", "H -4.122 0.562 -1.640", "H 0.130 1.518 -1.972", "H -1.005 1.164 -3.039", "H 2.053 2.177 -1.341", "H -0.205 -1.892 -0.773", "H -1.254 -1.159 1.836", "H -2.822 -0.846 1.797", "H 0.220 1.302 1.128", "H 0.667 0.076 1.986", "H 2.664 -2.240 1.526", "H 1.137 -1.873 1.741"], "saddle 1": ["O 0.341 -1.569 -0.950", "Sc -1.629 -0.311 -0.694", "O -2.556 -1.732 -1.729", "O -0.717 0.802 -2.388", "O -0.371 1.066 0.427", "Sc 1.667 1.162 0.569", "O 1.317 0.841 2.768", "Cl 3.981 0.343 0.914", "Cl 1.992 3.545 0.706", "F 0.958 -1.356 1.612", "O -1.583 -1.357 1.269", "O -3.259 0.776 -0.426", "O 1.713 0.770 -1.409", "H 0.682 -1.698 -0.030", "H -2.131 -2.536 -2.057", "H 2.073 0.924 3.369", "H 0.266 0.888 -2.176", "H 1.153 -0.137 2.640", "H -0.840 1.385 1.212", "H -0.617 -1.416 1.543", "H -1.938 -2.259 1.306", "H 0.988 -0.930 -1.331", "H -3.248 1.623 0.039", "H -0.776 0.393 -3.265", "H 2.535 0.783 -1.920"], "intermediate 1": ["O -0.674 -2.019 0.584", "Sc -1.078 -0.480 -0.705", "O -2.546 -1.257 -1.822", "O 0.550 -0.940 -1.852", "O -0.006 0.939 0.495", "Sc 1.877 0.899 1.373", "O 1.343 -1.184 1.899", "Cl 4.211 0.255 2.103", "Cl 2.420 3.218 0.609", "F 1.277 1.475 3.127", "O -2.790 0.278 0.641", "O -1.465 1.455 -1.904", "O 2.525 0.065 -0.589", "H -1.368 -2.332 1.181", "H -3.383 -0.823 -2.032", "H 2.055 -1.839 1.846", "H 0.561 -0.703 -2.789", "H 0.532 -1.576 1.394", "H -0.457 1.785 0.629", "H -2.562 0.519 1.552", "H -3.581 -0.281 0.706", "H -1.726 1.354 -2.833", "H -0.754 2.116 -1.901", "H 1.774 -0.365 -1.145", "H 3.264 -0.560 -0.569"], "saddle 2": ["O -0.947 2.754 0.872", "Sc -1.138 1.068 -0.611", "O -1.694 -0.013 1.280", "O -1.118 -0.824 -1.689", "O 0.881 0.422 0.048", "Sc 1.599 -1.893 0.616", "O 0.740 -2.493 -1.119", "Cl 3.685 -1.193 -0.623", "Cl 2.565 -3.882 1.648", "F -0.172 -2.070 1.508", "O -3.074 1.346 -0.942", "O -0.356 2.211 -2.016", "O 1.959 -0.305 2.039", "H -0.847 2.510 1.806", "H -2.627 -0.261 1.367", "H 1.320 -2.561 -1.891", "H 2.872 0.005 2.122", "H -0.262 3.419 0.697", "H 1.561 0.748 -0.564", "H -3.410 1.914 -1.648", "H -1.163 -0.845 1.427", "H -0.390 -1.521 -1.484", "H 0.578 2.440 -2.111", "H -1.952 -1.303 -1.806", "H 1.391 0.328 1.073"], "the products' complex": ["O 0.138 -1.521 -1.630", "Sc 1.678 -0.481 -0.787", "O 3.147 -1.134 -1.957", "O 3.345 0.660 0.327", "O 0.838 1.329 -1.183", "Sc -2.709 0.267 0.831", "O -1.643 1.402 -0.677", "Cl -3.106 2.248 2.289", "Cl -3.763 -1.418 2.337", "F -4.263 0.529 -0.289", "O 1.238 -1.204 1.059", "O -0.777 0.158 1.856", "O -1.998 -1.460 -0.278", "H -0.047 -1.458 -2.577", "H 4.074 -0.886 -1.841", "H 3.939 1.216 -0.202", "H 3.071 1.214 1.075", "H -0.626 1.391 -0.877", "H 1.293 2.141 -0.919", "H 1.908 -1.264 1.753", "H -2.099 1.564 -1.516", "H -0.451 0.919 2.356", "H 0.039 -0.394 1.565", "H -2.097 -2.330 0.135", "H -1.129 -1.485 -0.850"], "saddle 3": ["O 1.871 0.813 0.240", "Sc 0.283 1.471 -0.805", "O -1.264 2.006 0.403", "O 0.185 0.778 -2.774", "O -0.630 -0.659 -0.406", "Sc -0.741 -1.700 1.550", "O 1.352 -1.121 1.773", "Cl -3.153 -1.996 0.994", "Cl 0.073 -3.833 0.582", "F -0.848 -2.330 3.372", "O 0.899 3.275 -1.338", "O 0.225 -1.607 -2.450", "O -1.148 0.314 2.311", "H 2.656 1.347 0.422", "H -1.387 2.935 0.641", "H 1.636 -0.329 1.167", "H 0.725 1.194 -3.462", "H 1.996 -1.831 1.625", "H -0.207 -1.288 -1.388", "H -1.572 -0.548 -0.622", "H 1.059 4.005 -0.724", "H 0.241 -0.521 -2.785", "H -0.476 -2.071 -2.933", "H -0.562 0.643 3.009", "H -1.213 1.055 1.599"], "intermediate 2": ["O 2.085 0.226 -0.008", "Sc 0.604 1.096 -1.103", "O -0.522 1.782 0.696", "O 0.947 0.260 -2.887", "O -0.613 -0.908 -0.484", "Sc -0.742 -1.952 1.666", "O 1.395 -1.485 1.708", "Cl -3.166 -2.211 1.128", "Cl -0.012 -3.921 0.193", "F -0.723 -2.926 3.322", "O 1.300 2.938 -1.320", "O -1.477 1.484 -1.986", "O -0.994 -0.073 2.379", "H 2.844 0.753 0.275", "H -0.133 2.535 1.164", "H 1.711 -0.770 1.016", "H 1.687 -0.351 -3.008", "H 1.953 -2.262 1.554", "H -0.278 -1.631 -1.046", "H -1.524 -0.754 -0.797", "H 1.752 3.216 -2.128", "H -1.552 1.560 -2.951", "H -1.996 2.217 -1.619", "H -1.828 0.113 2.833", "H -0.719 1.063 1.405"], "saddle 4": ["O -0.783 -1.455 1.258", "Sc -1.494 -0.560 -0.437", "O -2.200 -2.174 -1.369", "O 0.520 -0.859 -1.387", "O -0.449 1.360 0.242", "Sc 2.433 0.920 1.479", "O 1.641 -1.081 1.826", "Cl 0.666 1.614 3.135", "Cl 2.923 3.264 0.839", "F 4.049 0.545 2.420", "O -3.197 0.243 0.254", "O -1.704 0.744 -2.316", "O 2.618 0.309 -0.423", "H -1.330 -1.439 2.056", "H -2.668 -2.125 -2.214", "H 2.127 -1.779 1.360", "H 2.963 0.950 -1.062", "H 0.629 -1.247 1.614", "H -0.413 1.563 1.201", "H -4.033 -0.216 0.096", "H -1.189 0.482 -3.096", "H -0.628 2.201 -0.207", "H -2.602 0.918 -2.638", "H 0.768 -1.767 -1.613", "H 1.356 -0.410 -1.020"]}, "notes_on_the_results": {"doubts": ["Another path's highest level is nearly as low, and its barrier differs by over 10 kJ/mol. Which of the two is taken is uncertain."]}, "run_times": ["search by a learned potential (OrbMol-v2) plus a model of solvation (25 atoms): 688 s on 32 vCPUs (AMD EPYC).", "convergence of saddles, with the descents to their ends, by B3LYP-D4 in C-PCM water, in PySCF, 11 runs (25 atoms): 293 to 1,496 s each on 16 vCPUs (AMD EPYC, Intel Xeon).", "relaxation of the lowest candidates by B3LYP-D4 in C-PCM water, in PySCF, 7 runs (25 atoms): 64 to 731 s each on 16 vCPUs (AMD EPYC, Intel Xeon).", "search by a learned potential (OrbMol-v2) plus a model of solvation, 7 runs (10 to 25 atoms): 83 to 1,265 s each on 16 vCPUs (AMD EPYC, Intel Xeon).", "vibrations by B3LYP-D4 in C-PCM water, in PySCF, 11 runs (25 atoms): 661 to 1,170 s each on 32 vCPUs (AMD EPYC).", "def2-TZVPD single points in PySCF, in four functionals in SMD water, and in ωB97M-V also in C-PCM and a vacuum, 16 runs (25 atoms): 674 to 1,128 s each on 8 vCPUs (AMD EPYC, Intel Xeon).", "relaxation of the lowest candidates by B3LYP-D4 in C-PCM water, in PySCF, 2 runs (15 atoms): 327 to 522 s each on 8 vCPUs (AMD EPYC, Intel Xeon).", "vibrations by B3LYP-D4 in C-PCM water, in PySCF, 2 runs (15 atoms): 356 to 399 s each on 16 vCPUs (Intel Xeon).", "def2-TZVPD single points in PySCF, in four functionals in SMD water, and in ωB97M-V also in C-PCM and a vacuum, 6 runs (2 to 15 atoms): 11 to 626 s each on 4 vCPUs (AMD EPYC, Intel Xeon).", "relaxation of the lowest candidates by B3LYP-D4 in C-PCM water, in PySCF, 4 runs (2 to 10 atoms): 12 to 149 s each on 4 vCPUs (AMD EPYC, Intel Xeon).", "vibrations by B3LYP-D4 in C-PCM water, in PySCF, 4 runs (2 to 10 atoms): 7 to 135 s each on 4 vCPUs (AMD EPYC, Intel Xeon).", "search by a learned potential (OrbMol-v2) plus a model of solvation, 3 runs (2 to 10 atoms): 11 to 258 s each on 4 vCPUs (AMD EPYC, Intel Xeon)."]}